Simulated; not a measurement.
{"formula": "Ba3In2NpO9", "space_group": "P-3m1", "property": "orbital make-up of the electronic states", "method": {"name": "r²SCAN+U (U = 1 eV on Np), with Löwdin's projections of the states", "program": "dft", "known_error": "We haven't tested it with a U on an f shell, and without a U another choice of orbitals often changes a share by 10 to 60% of itself, and typically moves a centre by 0.1 eV, or by 0.3 for an early metal's d and 0.7 for a metal's p."}, "notes": ["The DFT code projects the states on free atoms' orbitals, made orthogonal by Löwdin's method, and our own script averages over energy, so counts and shares are approximate.", "A shell's centre is the mean energy of the middle 80% of its filled states, over all its element's atoms, and its marks are the means around their 10% and 90% points. Its count includes its share of the bonds, so a formally empty shell has one too.", "What a shell has below the lowest energy that is counted, as in the 2s bands of N, O and F, is left out, so its count can be short.", "Energies are from the valence-band top, and states are counted down to −12 eV, or −17 for Ba 5p and In 5s. A shell may have gaps between its marks, so its centre is a mean and needn't be a level. Weight in a distant band can pull a mark far out, and the centre too.", "The U lowers the filled states of the shell that it acts on and raises the empty ones, so these figures depend on its size.", "In reality the 5f states of Np are much changed by spin–orbit coupling and by correlation, which are left out, so their figures are only a rough guide.", "The shares of the highest filled and the lowest empty state are means over any states that are degenerate with them. Those within 0.3 eV can differ, since a flatter band nearby can outweigh that state.", "The rest of the states lies in shells that aren't named, such as most elements' outer s, or in no orbital, as between the atoms. Most metals' empty p shells aren't projected on, so their neighbours' counts and shares take in part of that weight.", "The empty d shell of Ba is projected on for the shares, and not for the counts.", "The d shells of Ba and Np are wide enough to take in part of the neighbours' states, so their weight in the filled states can be too high.", "These states are calculated without spin–orbit coupling, which would split Ba 5p and In 5p.", "The remaining notes are on the crystal's structure and ground state.", "The ground state's moments on neptunium are the spins alone, without the orbital moments that spin–orbit coupling brings. The real moments on neptunium, and their order, may be quite different, or they may vanish.", "With spin–orbit coupling a gap in r²SCAN+U is usually too narrow, so it needn't be nearer the real one than the gap without.", "r²SCAN+U can choose the wrong magnetic order, or give one to a crystal that really has none."], "caution": "The crystal's structure or ground state is in some doubt; see the notes after the results.", "values": {"filled_shells": {"Ba 5p": {"electrons_per_atom": 5.9, "centre_eV": -11.04, "lower_mark_eV": -11.3, "upper_mark_eV": -10.5}, "In 5s": {"electrons_per_atom": 0.6, "centre_eV": -5.07, "lower_mark_eV": -8.2, "upper_mark_eV": -2.8}, "In 5p": {"electrons_per_atom": 0.8, "centre_eV": -3.19, "lower_mark_eV": -6.8, "upper_mark_eV": -1.3}, "Np 6d": {"electrons_per_atom": 1.8, "centre_eV": -3.54, "lower_mark_eV": -6.6, "upper_mark_eV": -2.8}, "Np 5f": {"electrons_per_atom": 3.6, "centre_eV": -1.89, "lower_mark_eV": -3.2, "upper_mark_eV": -0.7}, "O 2p": {"electrons_per_atom": 4.9, "centre_eV": -2.0, "lower_mark_eV": -4.1, "upper_mark_eV": -0.5}}, "shares_within_0.3_eV_of_the_valence_band_top_percent": {"O 2p": 93, "Ba 5d": 2, "Np 5f": 1, "the rest": 4}, "shares_within_0.3_eV_of_the_conduction_band_bottom_percent": {"Np 5f": 83, "O 2p": 12, "Ba 5d": 2, "In 5s": 1, "In 5p": 1, "the rest": 2}, "shares_of_the_highest_filled_state_percent": {"O 2p": 92, "Np 5f": 2, "Ba 5d": 1, "the rest": 5}, "shares_of_the_lowest_empty_state_percent": {"Np 5f": 65, "In 5s": 12, "O 2p": 11, "Ba 5d": 1, "In 5p": 1, "the rest": 11}}, "structure": {"cell": {"a": 6.002, "c": 7.383}, "sites": [["Ba", "1a", 0, 0, 0], ["Ba", "2d", "1/3", "2/3", 0.3053], ["In", "2d", "1/3", "2/3", 0.8389], ["Np", "1b", 0, 0, 0.5], ["O", "3e", 0.5, 0, 0], ["O", "6i", 0.1621, 0.8379, 0.6611]], "relaxed_in": "r²SCAN+U (U = 1 eV on Np)", "starting_structure": "a calculated one from the Alexandria database"}, "ground_state": {"method": "r²SCAN+U", "program": "dft", "energy_above_hull_meV_per_atom": 0, "magnetic_order": "antiferromagnetic"}, "notes_on_the_results": {"notes": ["The highest energy at which Ba 5p holds most of the states is −10.81 eV, and the next band begins 4.75 eV above that.", "The remaining notes are on the crystal's structure and ground state.", "The electrons with a U may settle in several states, and this is the lowest that a search found in this cell."]}, "run_times": {"this_property": ["r²SCAN+U single point with density of states, 2 runs (30 atoms, 48 k-points, 432-point k-mesh for the density of states, spin-polarised): 2.5 min each on 16 vCPUs (AMD EPYC).", "Of these, the runs added for the analysis of the shells (methods run: r²SCAN+U) used 40 vCPU-minutes.", "Of these, the runs added for the analysis of the band edges (methods run: r²SCAN+U) used 39 vCPU-minutes.", "A calculation may also rest on runs that weren't added for it."]}}